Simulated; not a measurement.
{"formula": "GaNbO4", "space_group": "C2/m", "property": "thermal expansion", "method": {"name": "the quasi-harmonic approximation to first order (Grüneisen's relation), by finite displacements in r²SCAN", "program": "The DFT code for the forces and stresses, with our own scripts for the phonons and their sums", "known_error": "In our test of r²SCAN on 31 insulators without moments, mostly simple and all bonded in three dimensions, the mean coefficient near 300 K was typically 9% from the measured one, and nine in ten were within 20%, while the seven whose axes were compared, all uniaxial, were typically 1 × 10⁻⁶/K off along an axis and 4 at worst, which a crystal that expands more may exceed."}, "notes": ["The phonons are frozen waves at 7 special wavevectors, in supercells of up to 48 atoms, with the crystal pulled and pushed by up to 0.8%.", "The modes and the stiffness are kept as at 0 K, so above 300 K a real crystal's coefficient usually rises further than these do.", "The full quasi-harmonic approximation, which lets the crystal soften as it swells and here, as a simplification, takes each frequency as a straight line in the strain, tends to overshoot in insulators.", "The listed modes are at the volume of 0 K, and their Grüneisen parameters are for pressure from all sides. A single mode's is less sure than a group's, above all at a low frequency.", "Left out are defects, melting and other changes of phase, and any anharmonicity beyond the modes' shift with strain.", "A mean coefficient is over the directions, and at one temperature unless a range is named. The bulk moduli are Reuss's bound. Those at 0 and 300 K are the static lattice's at those temperatures' volumes, so they have only the softening that comes from swelling. The modes are grouped by frequency, and their Grüneisen parameters are weighted by heat capacity. Those, the thermal pressures and any compliances are at the volume of 0 K with zero-point motion, and the mean coefficient is the thermal pressure over three times the modulus there.", "Wavevectors q are in the reciprocal axes of the conventional cell.", "The remaining notes are on the crystal's structure and ground state.", "In a wide-gap oxide of Ti, V, Nb, Ta, Mo or W, the gap in r²SCAN is typically 0 to 15% below the measured edge of absorption, by our tests."], "caution": "Some of these results are doubtful; see the notes after them.", "values": {"mean_linear_expansion_at_300_K_1e-6_per_K": 4.0, "expansion_by_axis_at_300_K_1e-6_per_K": {"a": 7.1, "b": -1.3, "c": 6.5}, "principal_expansions_at_300_K_1e-6_per_K": [-1.3, 5.8, 7.3], "mean_linear_expansion_by_temperature_1e-6_per_K": {"100 K": null, "200 K": 2.8, "300 K": 4.0, "400 K": 4.6, "500 K": 5.0, "700 K": 5.4, "1000 K": 5.6, "1300 K": 5.7}, "mean_linear_expansion_from_300_to_1000_K_1e-6_per_K": 5.2, "fully_quasi_harmonic_expansion_at_300_K_1e-6_per_K": 4.0, "mean_gruneisen_parameter_at_300_K": 0.88, "mean_frequency_by_third_of_the_modes_cm-1": {"lowest": 172, "middle": 327, "highest": 656}, "gruneisen_parameter_by_third_of_the_modes": {"lowest": 0.4, "middle": 1.1, "highest": 1.4}, "part_of_mean_expansion_by_third_of_the_modes_1e-6_per_K": {"lowest": 0.8, "middle": 1.8, "highest": 1.4}, "thermal_pressure_at_300_K_MPa_per_K": 2.2, "zero_point_swelling_percent_of_volume": 0.59, "volume_at_300_K_Å3_per_atom": 12.54, "density_at_300_K_g_per_cm3": 5.0, "static_bulk_modulus_GPa": 188, "bulk_modulus_at_0_K_GPa": 184, "bulk_modulus_at_300_K_GPa": 182, "heat_capacity_at_constant_pressure_at_300_K_J_per_K_mol_atoms": 18.7, "specific_heat_at_300_K_J_per_g_K": 0.494, "calculated_wavevectors": [{"at": "q = (0, 0, 1/4)", "percent_of_zone": 12.5, "modes_as_cm-1_and_gruneisen_parameter": [[41, -1.0], [43, -1.1], [102, 2.4], [108, 0.5], [135, 0.7], [149, 1.1], [156, 1.2], [175, -1.34], [190, 1.24], [226, -0.1], [233, -1.15], [256, 1.64], [261, -0.61], [265, -0.69], [270, 1.8], [276, -0.6], [281, 1.95], [291, 1.66], [301, 0.9], [321, 1.3], [359, 0.95], [405, 0.97], [432, 1.07], [443, 1.33], [458, 1.05], [474, 3.15], [478, 1.12], [490, 0.95], [517, 1.17], [523, 2.68], [639, 1.97], [685, 1.7], [763, 1.52], [796, 1.39], [908, 1.19], [1011, 1.03]]}, {"at": "q = (1, 0, −1/4)", "percent_of_zone": 12.5, "modes_as_cm-1_and_gruneisen_parameter": [[77, -1.3], [94, 0.2], [106, 0.2], [125, 1.1], [153, 1.6], [160, 1.6], [175, 0.21], [189, 1.45], [209, 0.88], [226, 1.54], [230, 0.99], [234, -1.25], [243, 1.22], [254, -0.68], [271, 1.39], [272, -0.72], [277, -0.61], [291, 1.16], [307, 1.62], [327, 0.35], [347, 0.95], [364, 1.51], [419, 1.05], [447, 1.21], [460, 1.23], [468, 1.07], [471, 3.24], [518, 0.81], [524, 2.66], [557, 0.98], [639, 1.99], [686, 1.69], [742, 1.66], [844, 1.31], [907, 1.18], [962, 1.1]]}, {"at": "q = (1/4, 1/4, 1/4)", "percent_of_zone": 12.5, "modes_as_cm-1_and_gruneisen_parameter": [[94, -0.1], [104, 1.6], [142, 0.4], [145, 0.9], [161, -1.1], [175, 0.72], [186, 0.14], [200, 0.37], [209, 0.92], [215, 0.01], [233, 0.22], [247, 0.37], [261, 1.81], [277, 0.95], [281, 2.01], [289, 1.36], [295, 1.37], [316, 0.97], [328, 0.51], [345, 0.86], [355, 0.58], [367, 1.64], [393, 1.08], [409, 1.26], [414, 0.97], [447, 1.23], [461, 1.22], [462, 1.03], [605, 1.73], [625, 1.87], [677, 1.69], [721, 1.7], [773, 1.52], [826, 1.35], [910, 1.19], [958, 1.12]]}, {"at": "q = (1/4, 1/4, −1/4)", "percent_of_zone": 12.5, "modes_as_cm-1_and_gruneisen_parameter": [[85, 0.2], [93, 1.5], [146, 1.0], [148, -1.4], [153, 0.5], [167, 0.4], [186, 0.47], [198, 0.34], [215, 0.57], [221, 0.57], [229, 0.43], [246, -0.04], [259, 1.73], [272, 1.25], [281, 1.47], [295, 1.79], [300, 1.36], [324, 1.48], [332, 0.2], [349, 0.75], [352, 0.37], [369, 1.42], [387, 1.46], [406, 0.84], [412, 0.99], [447, 1.39], [456, 1.05], [459, 1.23], [592, 1.91], [651, 1.62], [676, 1.72], [726, 1.71], [784, 1.44], [804, 1.45], [917, 1.18], [949, 1.13]]}, {"at": "q = (3/4, 1/4, −1/4)", "percent_of_zone": 12.5, "modes_as_cm-1_and_gruneisen_parameter": [[97, 0.9], [102, 1.4], [139, 1.0], [152, -1.2], [159, 1.1], [171, 0.33], [175, -0.06], [199, -0.2], [201, 1.53], [232, 0.08], [242, 0.61], [244, 0.48], [262, 0.64], [270, 1.63], [285, 1.35], [292, 1.4], [305, 1.77], [312, 1.62], [324, 0.6], [344, 0.27], [350, 0.76], [365, 1.22], [386, 1.27], [407, 0.88], [426, 0.88], [442, 1.39], [460, 1.19], [466, 1.35], [572, 2.03], [642, 1.58], [683, 1.72], [734, 1.65], [756, 1.55], [832, 1.37], [919, 1.17], [943, 1.14]]}, {"at": "q = (3/4, 1/4, 1/4)", "percent_of_zone": 12.5, "modes_as_cm-1_and_gruneisen_parameter": [[109, 2.2], [120, 0.8], [125, -0.1], [150, 1.2], [163, -0.2], [165, -0.1], [193, -0.88], [205, 0.29], [210, 0.94], [217, 1.26], [229, 0.33], [246, -0.28], [264, 1.59], [276, 1.05], [283, 2.06], [289, 1.16], [301, 1.53], [304, 1.07], [321, 0.97], [339, 0.23], [353, 0.93], [372, 1.24], [383, 1.34], [413, 0.93], [425, 0.95], [445, 1.26], [461, 1.17], [470, 1.31], [574, 2.0], [629, 1.68], [684, 1.67], [729, 1.65], [755, 1.59], [842, 1.33], [910, 1.18], [953, 1.13]]}, {"at": "q = (1/2, 1/2, −1/4)", "percent_of_zone": 25.0, "modes_as_cm-1_and_gruneisen_parameter": [[119, -0.7], [130, 1.5], [137, -1.1], [152, -2.3], [156, 0.7], [167, 2.1], [176, 0.73], [196, 0.43], [208, 1.43], [229, 0.18], [236, 0.58], [256, 1.73], [269, 1.64], [284, 2.01], [291, 1.07], [311, 1.79], [323, 0.95], [337, 1.17], [343, 0.86], [354, 1.18], [368, 1.12], [375, 1.21], [380, 0.69], [400, 0.97], [403, 0.53], [436, 1.29], [455, 1.21], [460, 0.89], [635, 1.61], [642, 1.53], [683, 1.75], [733, 1.71], [781, 1.49], [819, 1.41], [922, 1.16], [932, 1.16]]}]}, "measured": ["Measured on NbGaO4 (C2): volume 12.59 Å³/atom (diffraction)."], "structure": {"cell": {"a": 12.491, "b": 3.795, "c": 6.622, "beta": 107.9}, "sites": [["Ga", "4i", 0.1976, 0, 0.316], ["Nb", "4i", 0.1035, 0, 0.7323], ["O", "4i", 0.0543, 0, 0.3649], ["O", "4i", 0.1379, 0, 0.0162], ["O", "4i", 0.259, 0, 0.6454], ["O", "4i", 0.3621, 0, 0.2979]], "relaxed_in": "r²SCAN", "starting_structure": "a measured one from the Crystallography Open Database"}, "ground_state": {"method": "r²SCAN", "program": "dft", "energy_above_hull_meV_per_atom": 0, "magnetic_order": "none"}, "notes_on_the_results": {"notes": ["As a check, a set that samples the zone more coarsely (2 special wavevectors, in supercells of up to 48 atoms) gives a mean coefficient of 4.0 × 10⁻⁶/K and a mean Grüneisen parameter of 0.90. In one direction the two sets' coefficients differ by up to 0.4 × 10⁻⁶/K. Both sets were chosen by the learned potentials PET-OMAD and PET-MAD, which give 3.3 and 3.9 × 10⁻⁶/K for the mean coefficient, on structures that the potentials relaxed and DFT didn't.", "At 100 K these wavevectors give a mean coefficient of 1.0 × 10⁻⁶/K, which may be far off and isn't counted as a result, since they stand poorly for the lowest modes.", "In the coarser set of wavevectors, the Grüneisen parameters of the groups of modes differ by up to 0.18, and their mean frequencies by up to 1%.", "Modes with a negative Grüneisen parameter cancel 11% of what the rest adds to the mean coefficient. In the coarser set that share is 14%.", "In so low a symmetry the expansion's principal directions needn't be the cell's axes. That of the lowest coefficient lies at 90° to a, 0° to b and 90° to c, and that of the highest at 23° to a, 90° to b and 49° to c. At the rate that holds at 300 K, β changes by +0.07° for each 1000 K.", "In DFT the crystal has no imaginary mode at the wavevectors that were calculated for these numbers, near the volume that zero-point motion gives it. It is stable throughout the zone in the learned potentials PET-OMAD, PET-MAD and PET-OMat, on structures that the potentials relaxed and DFT didn't.", "A separate calculation of its harmonic spectrum, by frozen waves, found no imaginary mode at its own wavevectors.", "The remaining notes are on the crystal's structure and ground state.", "The crystal's relaxation began in space group C2 with 12 atoms in the primitive cell, and ended within 0.03 Å of the higher symmetry of space group C2/m."]}, "run_times": {"this_property": ["The learned potential PET-OMAD, relaxation, and quasi-harmonic phonons in supercells (12-atom unit cell): 98 s on 4 vCPUs (Intel Xeon).", "The learned potential PET-MAD, relaxation, and quasi-harmonic phonons in supercells (12-atom unit cell): 2.4 min on 4 vCPUs (Intel Xeon).", "The learned potential PET-OMat, relaxation, and quasi-harmonic phonons in supercells (12-atom unit cell): 99 s on 4 vCPUs (Intel Xeon).", "r²SCAN single point, 56 runs (12 atoms, 144 k-points): 9 to 17 s each on 4 vCPUs (AMD EPYC), summing to 12 min.", "r²SCAN single point, 1088 runs (48 atoms): from 12 s (18 k-points) to 34 s (24 k-points) on 16 vCPUs (AMD EPYC), summing to 6.2 h.", "Together these used 100 vCPU-hours."]}}